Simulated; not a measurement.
{"formula": "La2Pd4AgSi3", "space_group": "P-4m2", "property": "Bader charges", "method": {"name": "r²SCAN, with Bader's analysis of the density", "program": "our DFT code", "known_error": "In our tests on over 100 crystals, our DFT code's and VASP's mean charges of an element differed by 0.01 e in the median, and by about 0.3 e at most, in perchlorates, where our DFT code's match a calculation with all the electrons."}, "notes": ["Sites are numbered by element in the order of the structure's list, and are given only where an element's atoms differ by 0.05 e or more.", "A Bader charge is not an oxidation state: in a salt it's usually smaller, and in an alloy it also counts how the atoms share the space.", "Our own script averages the atoms' charges, and gives any maximum of the density on a bond between two like atoms of a non-metal or metalloid to those atoms.", "Electrons between the atoms, as in an electride, count as an atom's unless the density has a maximum there."], "values": {"mean_charges_e": {"La": 1.64, "Pd": -0.87, "Ag": -0.19, "Si": 0.13}, "charges_of_unlike_sites_e": {"Pd1": -0.81, "Pd2": -0.84, "Pd3": -0.91, "Si1": -0.18, "Si2": 0.28}, "mean_basin_volumes_Å3": {"La": 21.1, "Pd": 20.4, "Ag": 18.0, "Si": 16.2}}, "structure": {"cell": {"a": 4.349, "c": 10.061}, "sites": [["La", "2g", 0, 0.5, 0.253], ["Pd", "1a", 0, 0, 0], ["Pd", "1b", 0.5, 0.5, 0], ["Pd", "2g", 0, 0.5, 0.6442], ["Ag", "1c", 0.5, 0.5, 0.5], ["Si", "1d", 0, 0, 0.5], ["Si", "2g", 0, 0.5, 0.8805]], "relaxed_in": "r²SCAN", "starting_structure": "a calculated one from the Alexandria database"}, "ground_state": {"method": "r²SCAN", "program": "our DFT code", "energy_above_hull_meV_per_atom": 52, "magnetic_order": "none"}, "run_times": {"this_property": ["Our DFT code, r²SCAN single point with Bader charges (10 atoms, 486 k-points): 80 s on 4 vCPUs (Intel Xeon)."]}}